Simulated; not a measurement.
{"formula": "TiO2", "space_group": "P2_1/c", "property": "infrared spectrum", "method": {"name": "r²SCAN, from the harmonic vibrations at Γ and the Born charges", "program": "dft", "known_error": "In our tests of r²SCAN on 200 measured infrared and Raman lines of 41 crystals, half of the frequencies were within 1.6% and nine in ten within 7%, soft ones worst, but no intensity was compared with a measurement."}, "notes": ["By symmetry, the optical modes are 9Ag + 9Bg, seen in Raman spectra alone; and 8Au + 7Bu, seen in infrared spectra alone.", "Only a few kinds of bond are examined in naming a mode's motion, so it may also stretch others.", "The lines are at their harmonic, transverse frequencies. Stability away from Γ wasn't calculated. Intensities are areas, averaged over directions and for a mole of the formula as it's written. A relative one has the largest as 100, and is null where symmetry forbids the line. Brackets give the direction of the field that is absorbed. Only the main shares of the kinetic energy are given.", "The remaining notes are on the crystal's structure and ground state.", "The gap in r²SCAN is typically 20 to 30% too narrow, by our tests."], "structure": {"cell": {"a": 4.804, "b": 4.866, "c": 5.04, "beta": 99.87}, "sites": [["Ti", "4e", 0.223, 0.0545, 0.2855], ["O", "4e", 0.0537, 0.742, 0.5366], ["O", "4e", 0.4365, 0.1777, 0.6477]], "relaxed_in": "r²SCAN", "starting_structure": "a calculated one from the Materials Project"}, "values": {"infrared_active_lines": 15, "strongest_line_cm-1": 425, "its_intensity_km_per_mol": 1397, "total_intensity_km_per_mol": 5059, "highest_polar_longitudinal_frequency_cm-1": 850, "lines": [{"frequency_cm-1": 133, "symmetry": "Ag", "relative_intensity": null, "raman_active": true, "kinetic_energy": "O 90%"}, {"frequency_cm-1": 184, "symmetry": "Bg", "relative_intensity": null, "raman_active": true, "kinetic_energy": "Ti 97%"}, {"frequency_cm-1": 219, "symmetry": "Ag", "relative_intensity": null, "raman_active": true, "kinetic_energy": "Ti 65%, O 35%"}, {"frequency_cm-1": 220, "symmetry": "Bu (⊥ b)", "relative_intensity": 6, "raman_active": false, "kinetic_energy": "O 93%"}, {"frequency_cm-1": 225, "symmetry": "Au (∥ b)", "relative_intensity": 0, "raman_active": false, "kinetic_energy": "Ti 98%"}, {"frequency_cm-1": 239, "symmetry": "Ag", "relative_intensity": null, "raman_active": true, "kinetic_energy": "Ti 80%, O 20%"}, {"frequency_cm-1": 288, "symmetry": "Au (∥ b)", "relative_intensity": 5, "raman_active": false, "kinetic_energy": "O 92%"}, {"frequency_cm-1": 293, "symmetry": "Bu (⊥ b)", "relative_intensity": 0, "raman_active": false, "kinetic_energy": "O 89%"}, {"frequency_cm-1": 298, "symmetry": "Ag", "relative_intensity": null, "raman_active": true, "kinetic_energy": "O 51%, Ti 49%"}, {"frequency_cm-1": 299, "symmetry": "Au (∥ b)", "relative_intensity": 15, "raman_active": false, "kinetic_energy": "O 50%, Ti 50%", "motion": "stretches Ti–O"}, {"frequency_cm-1": 310, "symmetry": "Bg", "relative_intensity": null, "raman_active": true, "kinetic_energy": "Ti 94%"}, {"frequency_cm-1": 334, "symmetry": "Ag", "relative_intensity": null, "raman_active": true, "kinetic_energy": "O 86%"}, {"frequency_cm-1": 343, "symmetry": "Bu (⊥ b)", "relative_intensity": 78, "raman_active": false, "kinetic_energy": "O 71%, Ti 29%", "motion": "stretches Ti–O"}, {"frequency_cm-1": 368, "symmetry": "Bg", "relative_intensity": null, "raman_active": true, "kinetic_energy": "O 96%"}, {"frequency_cm-1": 385, "symmetry": "Au (∥ b)", "relative_intensity": 7, "raman_active": false, "kinetic_energy": "Ti 59%, O 41%"}, {"frequency_cm-1": 392, "symmetry": "Bu (⊥ b)", "relative_intensity": 79, "raman_active": false, "kinetic_energy": "O 58%, Ti 42%", "motion": "stretches Ti–O"}, {"frequency_cm-1": 398, "symmetry": "Bg", "relative_intensity": null, "raman_active": true, "kinetic_energy": "O 69%, Ti 31%"}, {"frequency_cm-1": 425, "symmetry": "Au (∥ b)", "relative_intensity": 100, "raman_active": false, "kinetic_energy": "O 79%, Ti 21%", "motion": "stretches Ti–O"}, {"frequency_cm-1": 440, "symmetry": "Bg", "relative_intensity": null, "raman_active": true, "kinetic_energy": "Ti 59%, O 41%"}, {"frequency_cm-1": 480, "symmetry": "Ag", "relative_intensity": null, "raman_active": true, "kinetic_energy": "O 62%, Ti 38%"}, {"frequency_cm-1": 498, "symmetry": "Bu (⊥ b)", "relative_intensity": 40, "raman_active": false, "kinetic_energy": "O 91%", "motion": "stretches Ti–O"}, {"frequency_cm-1": 502, "symmetry": "Ag", "relative_intensity": null, "raman_active": true, "kinetic_energy": "O 67%, Ti 33%"}, {"frequency_cm-1": 520, "symmetry": "Au (∥ b)", "relative_intensity": 8, "raman_active": false, "kinetic_energy": "O 99%"}, {"frequency_cm-1": 527, "symmetry": "Bu (⊥ b)", "relative_intensity": 6, "raman_active": false, "kinetic_energy": "Ti 81%, O 19%"}, {"frequency_cm-1": 528, "symmetry": "Bg", "relative_intensity": null, "raman_active": true, "kinetic_energy": "O 100%"}, {"frequency_cm-1": 586, "symmetry": "Bg", "relative_intensity": null, "raman_active": true, "kinetic_energy": "O 88%"}, {"frequency_cm-1": 587, "symmetry": "Ag", "relative_intensity": null, "raman_active": true, "kinetic_energy": "O 96%", "motion": "stretches Ti–O"}, {"frequency_cm-1": 597, "symmetry": "Au (∥ b)", "relative_intensity": 6, "raman_active": false, "kinetic_energy": "O 97%", "motion": "stretches Ti–O"}, {"frequency_cm-1": 645, "symmetry": "Bg", "relative_intensity": null, "raman_active": true, "kinetic_energy": "O 100%", "motion": "stretches Ti–O"}, {"frequency_cm-1": 661, "symmetry": "Au (∥ b)", "relative_intensity": 0, "raman_active": false, "kinetic_energy": "O 99%", "motion": "stretches Ti–O"}, {"frequency_cm-1": 680, "symmetry": "Ag", "relative_intensity": null, "raman_active": true, "kinetic_energy": "O 91%", "motion": "stretches Ti–O"}, {"frequency_cm-1": 742, "symmetry": "Bu (⊥ b)", "relative_intensity": 12, "raman_active": false, "kinetic_energy": "O 99%", "motion": "stretches Ti–O"}, {"frequency_cm-1": 795, "symmetry": "Bg", "relative_intensity": null, "raman_active": true, "kinetic_energy": "O 97%", "motion": "stretches Ti–O"}]}, "ground_state": {"method": "r²SCAN", "program": "dft", "energy_above_hull_meV_per_atom": 41, "magnetic_order": "none"}, "notes_on_the_results": {"notes": ["The Born charges, as means over directions and each element's atoms, are 5.46 for Ti and −2.73 for O. A line's dipole needn't follow from the mean Born charges, since their principal values run from −4.81 to −1.08 for O.", "The remaining notes are on the crystal's structure and ground state.", "The crystal lies 41 meV per atom above another structure of this formula, a measured one (COD 7206075) in space group I4_1/amd.", "Another structure of this formula, a measured one (COD 9001681) in space group P4_2/mnm, lies 27 meV per atom below the crystal."]}, "run_times": {"this_property": ["r²SCAN DFPT Γ-point phonons, permittivity and Born charges with their ground state (12 atoms, 126 k-points, further k-points of its own for the field's response): 22 s on 16 vCPUs (AMD EPYC)."]}}